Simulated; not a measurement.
{"formula": "La2MgCo", "space_group": "C2/m", "property": "surface energy and work function", "of": {"face": "(1 0 0)", "terminations": ["half a plane of Mg, with Mg at 0.34 Å beneath it as cut", "half a plane of Mg, with La at 2.00 Å beneath it as cut"]}, "method": {"name": "r²SCAN on a slab", "program": "dft", "known_error": "In our r²SCAN tests, work functions were 0.2 eV too low on average and up to 0.7 (37 faces of 16 crystals), and five elements' mean surface energies within 21% of measurement; compounds' are untested."}, "notes": ["The slab has no spin, so any moment that Co would take up at the face is left out.", "The surface stress is rough: in our test on one face of a metal, it went from 0.8 to 1.9 N/m with the mesh and the thickness.", "The cut leaves half of one plane on each side, and a face that ends in a whole plane can have very different values.", "The cut breaks 7.1 La–Mg (3.40 to 3.45 Å), 1.8 Mg–Co (2.78 Å) and 1.8 Mg–Mg (3.29 Å) bonds per nm², for the two new faces together.", "The slab's two sides differ, so its energy and stress are their means, and any pair of numbers is in the order of the terminations.", "The slab is bare and stoichiometric. A learned potential (PET-OMat) chose its cut and starting positions, from which r²SCAN relaxed it, with its middle held. A reconstruction may have been missed, and no other thickness was tried.", "The remaining notes are on the crystal's structure and ground state.", "r²SCAN puts the magnetic metals Cr, Fe and Co too low in energy beside many of their compounds, so one that has been made can seem unstable, most of all where that element is among its competing phases."], "caution": "The crystal's structure or ground state is in some doubt; see the notes after the results.", "structure": {"cell": {"a": 17.212, "b": 3.813, "c": 7.38, "beta": 113.1}, "sites": [["La", "4i", 0.137, 0, 0.1162], ["La", "4i", 0.1616, 0, 0.6527], ["Mg", "4i", 0.4892, 0, 0.2682], ["Co", "4i", 0.3144, 0, 0.0755]], "relaxed_in": "r²SCAN", "starting_structure": "a calculated one from the Alexandria database", "slab": {"atoms": 32, "thickness_A": 15.8, "surface_cell": {"a": 3.81, "b": 14.76, "gamma": 90.0}}}, "values": {"mean_surface_energy_J_per_m2": 0.77, "work_function_eV": [3.46, 3.19], "mean_tensile_surface_stress_averaged_over_directions_N_per_m": 0.0, "outer_atoms_move_out_from_slab_middle_A": [{"Mg": -0.15}, {"Mg": -0.12}]}, "ground_state": {"method": "r²SCAN", "program": "dft", "energy_above_hull_meV_per_atom": 76, "magnetic_order": "none"}, "notes_on_the_results": {"notes": ["Another cut of this face gives 0.77 J/m², as the mean of its two sides.", "Another cut of this face gives 0.78 J/m².", "The remaining notes are on the crystal's structure and ground state.", "Started from a learned potential's guess instead, DFT relaxes the crystal into another form, with space group C2/m and 28.38 Å³ per atom, which is 24 meV per atom lower.", "Another structure of this formula, one from Alexandria in space group C2/m too, with much the same sites, lies 23 meV per atom below the crystal."]}, "run_times": {"this_property": ["The learned potential PET-OMat, first guess at the structure, which DFT may not use (8 atoms): 14 s on 4 vCPUs (AMD EPYC).", "The learned potential PET-OMat, screening and relaxations of candidate slabs, 3 runs (at most 112 atoms): from 19 s (1 face) to 3.5 min (15 faces) on 16 vCPUs, summing to 4.5 min.", "r²SCAN relaxation in a fixed cell, 5 runs (cell with vacuum): from 24 s (16 atoms, 40 k-points, 5 steps) to 2.1 min (32 atoms, 30 k-points, 6 steps) on 16 vCPUs (AMD EPYC), summing to 4.7 min.", "r²SCAN single point, 9 runs: from 29 s (16 atoms, 120 k-points, cell with vacuum) to 1.8 min (32 atoms, 60 k-points, cell with vacuum) on 16 vCPUs, summing to 7.9 min.", "Together these used 4.6 vCPU-hours.", "These runs were for 5 cuts of its faces together."]}}